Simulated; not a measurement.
{"formula": "LaMgCrSnO6", "space_group": "Pc", "property": "Bader charges", "method": {"name": "r²SCAN+U (U = 1 eV on Cr), with Bader's analysis of the density", "program": "our DFT code", "known_error": "In our tests on over 100 crystals, our DFT code's and VASP's mean charges of an element differed by 0.01 e in the median, and by about 0.3 e at most, in perchlorates, where our DFT code's match a calculation with all the electrons."}, "notes": ["A Bader charge is not an oxidation state: in a salt it's usually smaller, and in an alloy it also counts how the atoms share the space.", "Our own script averages the atoms' charges, and gives any maximum of the density on a bond between two like atoms of a non-metal or metalloid to those atoms.", "The values leave out spin–orbit coupling.", "The remaining notes are on the crystal's structure and ground state.", "In our tests on oxides, the gap in r²SCAN with a U missed measured ones by 0.5 eV on average, and was about as often too wide as too narrow.", "r²SCAN+U can choose the wrong magnetic order, or give one to a crystal that really has none."], "caution": "The crystal's structure or ground state is in some doubt; see the notes after the results.", "values": {"mean_charges_e": {"La": 2.14, "Mg": 1.77, "Cr": 1.88, "Sn": 2.53, "O": -1.39}, "mean_basin_volumes_Å3": {"La": 16.9, "Mg": 5.3, "Cr": 7.7, "Sn": 9.6, "O": 12.8}}, "structure": {"cell": {"a": 5.387, "b": 5.569, "c": 9.408, "beta": 124.41}, "sites": [["La", "2a", 0, 0.2139, 0], ["Mg", "2a", 0.4596, 0.3095, 0.5002], ["Cr", "2a", 0.2392, 0.2512, 0.7489], ["Sn", "2a", 0.7409, 0.2491, 0.2526], ["O", "2a", 0.0301, 0.4744, 0.8101], ["O", "2a", 0.1163, 0.0524, 0.3125], ["O", "2a", 0.3989, 0.4826, 0.187], ["O", "2a", 0.4849, 0.0584, 0.6874], ["O", "2a", 0.5736, 0.3038, 0.9952], ["O", "2a", 0.8531, 0.2242, 0.5032]], "relaxed_in": "r²SCAN+U (U = 1 eV on Cr)", "starting_structure": "a calculated one from the Alexandria database"}, "ground_state": {"method": "r²SCAN+U", "program": "our DFT code", "energy_above_hull_meV_per_atom": 136, "magnetic_order": "ferromagnetic", "kind_of_order_is_decided_in_this_method": false}, "notes_on_the_results": {"notes": ["The remaining notes are on the crystal's structure and ground state.", "The magnetic order is undecided, since the lowest states are too close to rank with confidence.", "The gap depends on the order: in r²SCAN+U and on the same k-points, another state, with opposed spins and no net moment, has a gap that is 0.26 eV wider."]}, "run_times": {"this_property": ["Our DFT code, r²SCAN+U single point with Bader charges (20 atoms, 192 k-points, spin-polarised): 67 s on 16 vCPUs (AMD EPYC)."]}}